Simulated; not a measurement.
{"formula": "Fr3CmSb2O6", "space_group": "P-3m1", "property": "refractive index and optical absorption", "method": {"name": "r²SCAN by independent particles, moved to HSE06's gap, without excitons, local fields, phonons or spin–orbit coupling", "program": "dft", "known_error": "We have no test on magnets, and in our tests on 54 other crystals with direct gaps over 1.2 eV, it missed the refractive index measured below the gap by 3% on average."}, "notes": ["Spin–orbit coupling, which is left out, narrows the band gap by an estimated 0.31 eV, and may move the onsets by as much.", "The onsets share the error of HSE06's gap. We have no test on such magnets, and in our tests on four magnetic dioxides of actinides HSE06 missed the measured gap by 0.3 eV on average.", "The remaining notes are on the crystal's structure and ground state.", "Nearly all the compounds of Cm and Fr from which the hull is built are copies of like elements' compounds, so a missing competing phase is likelier than usual.", "The gap in r²SCAN is typically 20 to 30% too narrow, by our tests.", "With spin–orbit coupling a gap in r²SCAN is usually too narrow, so it needn't be nearer the real one than the gap without.", "r²SCAN can choose the wrong magnetic order, or give one to a crystal that really has none."], "caution": "Some of these results are doubtful; see the notes after them.", "values": {"refractive_index_at_long_wavelengths": 1.94, "electronic_permittivity": 3.75, "refractive_index_at_589_nm": 2.0, "refractive_index_at_589_nm_by_polarisation": {"across c": 2.02, "along c": 1.94}, "birefringence_at_long_wavelengths": 0.072, "birefringence_at_589_nm": 0.085, "abbe_number": 21, "onset_of_direct_absorption_at_1_per_μm_eV": 3.73, "onset_above_band_gap_eV": 0.13, "onset_of_direct_absorption_at_10_per_μm_eV": 4.1, "direct_absorption_at_589_nm_per_μm": 0, "efficiency_of_an_ideal_solar_cell_0.5_μm_thick_by_direct_absorption_percent": 0.4}, "structure": {"cell": {"a": 6.398, "c": 8.09}, "sites": [["Fr", "1a", 0, 0, 0], ["Fr", "2d", "1/3", "2/3", 0.32], ["Cm", "1b", 0, 0, 0.5], ["Sb", "2d", "1/3", "2/3", 0.7758], ["O", "6i", 0.1769, 0.8231, 0.6663]], "relaxed_in": "r²SCAN", "starting_structure": "a guess, made by putting other elements into another crystal's structure, with its cell estimated from like compounds, by learned potentials and a fit to DFT's volumes"}, "ground_state": {"method": "r²SCAN", "program": "dft", "energy_above_hull_meV_per_atom": 0, "magnetic_order": "antiferromagnetic"}, "notes_on_the_results": {"notes": ["Every transition is moved up by 0.84 eV, which makes the least direct gap 3.73 eV, as in HSE06. The band gap in HSE06 is 3.60 eV, and without phonons nothing is absorbed between the two.", "The transition across r²SCAN's least direct gap is allowed: its Kane energy 2|p|²/m is 1.24 eV, as a mean over polarisations (1.9 across c and 0.00 along c). That is summed over the 2 transitions within about 0.03 eV of the lowest.", "Some polarisation reaches 1 per μm at 3.73 eV, and at 3.81 eV all of them do, a spread of 0.09 eV. By axis, it is first reached at 3.73 eV across c and 3.81 eV along c.", "Up to 11 eV, the mean ε₂, smoothed by 0.1 eV, has peaks of 2.0 at 4.2 eV, 3.6 at 7.0 eV, 3.0 at 9.1 eV and 3.0 at 10.4 eV.", "In a magnet one shift for all transitions is crude, and those within an ion's own shell, which colour many such crystals, are missing. If p, d or f levels of Cm and Sb form a band edge, spin–orbit coupling mixes them, which can shrink the spread between polarisations. r²SCAN misplaces the f levels of Cm, so the transitions from or to them are unreliable.", "The order of its spins splits polarisations that the given structure makes alike, so the spread of the onsets is unsure, and the birefringence may owe something to that order.", "The remaining notes are on the crystal's structure and ground state.", "The ground state's band edges weren't searched for again with spin–orbit coupling, so its gap with that may be too wide."]}, "run_times": {"this_property": ["HSE06 single point with band energies (24 atoms, 9 k-points, bands at 2 k-points, spin-polarised): 7.0 min on 32 vCPUs (Intel Xeon).", "r²SCAN single point with independent-particle optics, 2 runs (24 atoms, 72 k-points, spin-polarised): 88 s (1 k-point for the optics, 71 empty bands) and 74 min (130 empty bands, k·p interpolation between the k-points) on 16 vCPUs.", "Together these used 24 vCPU-hours."]}}